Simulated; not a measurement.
{"property": "migration barrier of a dopant or an impurity", "host": "ZnO", "host_structure": "wurtzite", "guest": "Sb", "defect": "interstitial Sb", "charge": 3, "unpaired_electrons": 0, "choice_of_charge": "A rough first look in r²SCAN tried the charges +5, +3, +1 and −1. This one was taken as the lowest of those over part of the gap. It needn't be the stable one at a given Fermi level.", "definition": "The highest point of the lowest path that was found on which the guest can travel without end in at least one direction, counted from the defect's lowest form (a form is a relaxed local minimum), at a fixed charge and spin. As for diffusion in equilibrium, the path needn't pass through that form, though a guest that starts there has to get out of it first. The guest may take a host atom's site while that atom stays beside it (within 3.3 Å for the lowest form, unless the path has a lower one, and about 4.7 Å on the way, or 0.3 Å more in the larger cell). It leaves out the energy to form the defect, and any trapping at others.", "method": "Plane-wave PAW DFT in our DFT code, on the host's r²SCAN lattice, with the supercell fixed and all atoms free. Forms were relaxed from many starts and joined by climbing-image elastic bands, in r²SCAN at 420 eV, in 96 sites with one mean-value k-point. The search then went on from its low forms and hops in 300 sites with one mean-value k-point. In all it took 127 relaxations and 103 bands in r²SCAN. r²SCAN's barrier is from single points on the deciding structures, at 520 eV with 2×2×2 k-points. HSE06's adds to each of those the change from r²SCAN to HSE06 in the 96-site cell, where both relaxed the forms and the bands. HSE06 had no search of its own. The barrier has no spin polarisation. Single points at 420 eV, with the searches' k-points, then tested the lowest form and the highest saddle against r²SCAN's triplet and, if that lay under 2.5 eV above, against a start with opposite spins. Warnings about magnetism can come from those. A charged cell has a uniform background, and no correction, which would nearly cancel in a barrier. There is no zero-point, thermal, spin–orbit or added dispersion term.", "known_errors": "Against measured barriers of interstitials, r²SCAN missed 13 in covalent semiconductors, mostly silicon, by 0.11 eV on average (at worst 0.75 too low); 5 of H, Li and He in TiO₂, SnO₂ and In₂O₃ by 0.42 eV on average (at worst 1.15 too low); and 10 loosely measured ones, most in nitrides, by 0.43 eV on average (at worst 1.15 too low). HSE06 did about as well. None was of a halogen or in HfO₂, ZrO₂ or Al₂O₃, and a measured barrier can include trapping or be along a harder direction. The search can miss a lower form or path. A second one, with other random starts and twice the effort, moved 3 of 97 barriers by over 0.1 eV. VASP, on the same structures, came within 0.02 eV of 18 r²SCAN barriers of closed-shell defects in hosts with a gap, on average, and 0.11 at worst.", "doubts": ["Some of these results are doubtful; see the notes after them."], "migration_barrier_eV": {"r2SCAN": 0.95, "HSE06": 0.98}, "r2SCAN_barrier_is_for_travel": "within the (0 0 1) plane", "directions": {"about": "These are r²SCAN's as relaxed, and those by extent count from form A. Directions and planes are in the conventional cell, and stand for their equivalents, which together may span more dimensions than one path does. All but the lowest had a lighter search, and so are upper bounds.", "r2SCAN_barriers_by_extent_of_travel_eV": {"within the (0 0 1) plane": 0.95, "in all three dimensions": 1.1}, "if_it_never_rests_on_a_host_site": {"r2SCAN_barrier_eV": 0.69, "from_a_form_whose_r2SCAN_energy_is_eV": 0.26, "which_is": "Sb between the sites. Nearest to the guest are 3 O at 2.01 Å."}}, "path": {"about": "Structures and energies here are r²SCAN's as relaxed, before the final single points, and energies count from form A. A letter stands for all of a form's copies by symmetry, and a hop may be taken either way. Up to five of the lowest forms are listed, with those on the path. Other atoms than those named may lie well off their sites.", "forms": {"A": {"r2SCAN_energy_eV": 0.0, "is": "Sb 0.6 Å from a site of Zn, with a displaced Zn atom 3.0 Å from it. Nearest to the guest are 4 O at 2.04 to 2.12 Å."}, "B": {"r2SCAN_energy_eV": 0.05, "is": "Sb 0.6 Å from a site of Zn, with a displaced Zn atom 2.5 Å from it. Nearest to the guest are 4 O at 1.99 to 2.06 Å."}, "C": {"r2SCAN_energy_eV": 0.26, "is": "Sb between the sites. Nearest to the guest are 3 O at 2.01 Å."}, "D": {"r2SCAN_energy_eV": 0.64, "is": "Sb between the sites, with a displaced Zn atom 2.9 Å from it. Nearest to the guest are 3 O at 1.93 to 2.05 Å."}, "E": {"r2SCAN_energy_eV": 0.65, "is": "Sb between the sites, with a displaced Zn atom 2.9 Å from it. Nearest to the guest are 3 O at 1.93 to 2.01 Å."}}, "hops": [{"hop": 1, "between": ["C", "E"], "largest_moves": "Sb by 1.7 Å and Zn by 1.5 Å", "r2SCAN_energies_along_it_eV": [0.26, 0.37, 0.61, 0.95, 0.68, 0.64, 0.65], "is_the_highest": true}], "a_sequence_of_hops_that_repeats": [1, 1], "at_the_highest_saddle": "Nearest to the guest are 2 O at 1.92 to 1.98 Å.", "r2SCAN_top_of_the_lowest_path_found_that_passes_through_A_as_relaxed_eV": 0.96}, "r2SCAN_as_relaxed_by_sites_in_the_supercell_eV": {"96": 1.0, "300": 0.95, "96, for the larger cell's form and saddle": 0.88}, "structures": {"about": "The cells are the host's r²SCAN ones. The atoms are those within 4.5 Å of the guest, in Å from it, as r²SCAN relaxed them. The saddle needn't lie beside the lowest form.", "space_group": "P6_3mc (186)", "conventional_cell_ang": [[3.235, 0.0, 0.0], [-1.618, 2.802, 0.0], [0.0, 0.0, 5.211]], "supercell_ang": [[0.0, 0.0, -15.634], [8.088, -14.008, 0.0], [-8.088, -14.008, 0.0]], "lowest_form": ["Sb 0.00 0.00 0.00", "O -0.02 -1.97 -0.54", "O -1.76 0.43 -0.96", "O -0.10 -0.54 2.01", "O 1.70 0.06 -1.26", "Zn 1.26 -1.74 -2.03", "Zn -1.75 2.41 -0.27", "Zn 1.56 2.56 -0.18", "Zn 1.62 0.48 2.49", "Zn -1.79 0.50 2.49", "O 1.58 2.31 1.74", "O -1.69 2.30 1.70", "O -0.08 3.25 -0.93", "Zn 3.34 -0.51 -0.25", "Zn -1.67 0.44 -2.98", "Zn -3.40 -0.51 -0.26", "Zn -0.09 -2.45 2.50", "O 0.02 -0.51 -3.54", "O 3.15 -0.48 1.69", "Zn -1.67 -3.21 -0.24", "Zn 1.71 0.59 -3.20", "O -3.29 -0.48 1.71", "Zn 1.69 -3.39 -0.02", "Zn -0.08 3.26 2.35", "O 3.11 -2.38 -1.00", "O -1.67 -3.28 1.73", "O 1.57 -3.29 1.86", "O -3.28 -2.35 -0.92", "Zn -0.07 3.29 -2.92"], "highest_saddle": ["Sb 0.00 0.00 0.00", "O 0.71 -1.23 1.29", "O -0.91 1.39 1.07", "O 2.06 1.35 0.55", "O -2.27 -1.11 0.49", "O -1.05 -0.40 -2.38", "Zn 0.69 -1.34 -2.38", "Zn -1.98 -0.02 2.10", "Zn -0.97 1.55 -2.31", "Zn 2.57 -0.39 1.48", "Zn 0.76 2.60 1.43", "Zn 2.32 1.51 -1.48", "O 2.33 -0.35 -2.15", "Zn -2.60 -1.31 -1.54", "O 0.71 2.44 -2.12", "Zn 0.71 -3.23 1.30", "O -0.99 -0.33 3.66", "Zn -2.62 2.57 1.22", "O 0.69 -3.22 -2.14", "Zn -2.46 -3.08 1.17", "Zn 0.72 -1.31 3.83", "O 2.40 -0.34 3.38", "O -0.89 -4.06 0.55", "O -2.60 2.49 -2.13", "O 3.96 -1.30 0.55", "O 0.74 2.48 3.34", "Zn 3.92 -1.30 -1.43", "O 0.70 4.30 0.56", "Zn -4.27 -0.33 1.02", "O -4.12 1.54 0.53", "Zn -0.86 1.62 4.04", "Zn -0.92 -4.11 -1.43"]}, "notes_on_the_results": {"doubts": ["In r²SCAN a form with the displaced host atom further from the guest, or the host further rearranged, lies up to 0.3 eV below the lowest compact form. It isn't the zero here, so the barrier may be too low by that much, or the defect may break up before it travels."]}, "warnings_in_any_run_including_those_set_aside": {"cutoff_below_recommended": "The cutoff of 420 eV is below the recommended 500 eV.", "neb_end_point": "The last end point is at least 0.157 eV higher than another geometry on the same side of the energy maximum, so the barrier from this end point is underestimated.", "barrier_in_doubt": "The path is highest at an end point, so it has no barrier, to the accuracy of force_tolerance.", "lost_moment": "An atom or the cell lost its initial magnetic moment."}, "run_times": ["a first look at one charge, with several r²SCAN relaxations side by side, in our DFT code (97 atoms): 277 s on 16 vCPUs (AMD EPYC).", "a stretch of the search, which is many r²SCAN relaxations and elastic bands, in our DFT code, 5 runs (97 to 301 atoms): 4,705 to 7,395 s each on 16 vCPUs (AMD EPYC).", "r²SCAN single point, in our DFT code, 2 runs (97 atoms): 15 to 17 s each on 16 vCPUs (AMD EPYC).", "r²SCAN single point, at the higher cutoff and on the finer mesh, in our DFT code, 4 runs (301 atoms): 431 to 634 s each on 16 vCPUs (AMD EPYC).", "relaxations in r²SCAN and then in HSE06, in our DFT code, 2 runs (97 atoms): 103 to 116 s each on 16 vCPUs (AMD EPYC).", "elastic bands in r²SCAN and then in HSE06, with their ends' relaxations, in our DFT code, 2 runs (97 atoms): 430 to 755 s each on 16 vCPUs (AMD EPYC).", "HSE06 single point, in our DFT code (97 atoms): 84 s on 16 vCPUs (AMD EPYC).", "r²SCAN single points that test a closed shell against spin-polarised states, in our DFT code (301 atoms): 889 s on 16 vCPUs (AMD EPYC).", "r²SCAN and HSE06 single points that test a closed shell against spin-polarised states, in our DFT code, 2 runs (97 atoms): 450 s each on 16 vCPUs (AMD EPYC)."]}